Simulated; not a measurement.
{"series": "Ti(C2H5)F3* → TiF3* + C2H5*, on the clean faces of conductors", "what_changes": "the face", "about": "These values are gathered from the members' own records, and the series may have further members that aren't given here. A pair of members is compared in the methods that have both. The methods disagree on it if two put it in opposite orders, each by more than any stated margin, and it's otherwise too close to tell if one is within that margin. Signs are counted likewise. A percentage is null where the mean size is within the margin. Agreement between methods doesn't show that they're right.", "quantities": [{"quantity": "the reaction's energy, in eV", "methods_and_checks": ["Plane-wave PAW DFT. rev-vdW-DF2 made the structures and vibrations, from starts that learned potentials proposed, and r²SCAN+rVV10, optB88-vdW and RPBE are single points on those structures. optB88-vdW is close kin to rev-vdW-DF2, so their agreement shows little, and RPBE has no dispersion, so it binds large fragments too weakly. A star marks what is adsorbed. Each fragment is alone in its cell on a clean face, where a film that grows is crowded and rough. Energies are electronic, with no zero-point energy unless they say so. Against 9 binding energies of H, O and small molecules on Ru, Rh and Ir, derived from measurements, the mean absolute error was 0.33 eV (29% of the mean size) in rev-vdW-DF2, 0.49 (43%) in r²SCAN+rVV10, 0.33 (29%) in optB88-vdW and 0.29 (25%) in RPBE. In rev-vdW-DF2, all of them were too strong. RPBE's error is mostly that of NH₃ and two alkanes, which it binds too weakly or not at all. In rev-vdW-DF2, 7 differences between them of over 0.2 eV (0.61 on average) were 25% off, and 100% had the right sign. So rev-vdW-DF2 missed our pass mark (0.2 eV and 25%, with differences under 50% off and 85% right in sign). Trends between faces are barely tested. No measured case had a halogen, a precursor or a large ligand, or was on Mo or a compound. In all 26 whole reactions that were checked against tabulated enthalpies (of metal halides, carbonyls and RuO₄), all four methods put the way from the gaseous precursor to the film too far uphill, by a mean 1.6 to 1.9 eV a molecule (47% to 57% of the mean size). Their spread doesn't show this error, and how it's shared among the steps is unknown."], "members": [{"member": "Al₃Ti(110)", "note": "TiF3* has a moment in r²SCAN+rVV10 that differs from rev-vdW-DF2's by over 2 μB, so that energy may include the slab's own magnetism.", "rev-vdW-DF2": 0.6, "r²SCAN+rVV10": 0.6, "optB88-vdW": 0.58, "RPBE": 0.37}, {"member": "γ-TiAl(110)", "note": "TiF3* has a moment, but r²SCAN+rVV10 would make the whole slab a magnet. So that method ran without spin, and its energy includes rev-vdW-DF2's change with spin, of -0.01 eV. TiF3* has a moment in RPBE that differs from rev-vdW-DF2's by over 2 μB, so that energy may include the slab's own magnetism.", "rev-vdW-DF2": 0.66, "r²SCAN+rVV10": 0.86, "optB88-vdW": 0.63, "RPBE": 0.42}], "agreement": {"margin": 0.05, "all methods but RPBE": {"on_each_member's_sign": {"agree": 2, "disagree": 0}, "on_each_pair's_order": {"agree": 0, "disagree": 0, "too_close_to_tell": 1}}, "all methods": {"on_each_member's_sign": {"agree": 2, "disagree": 0}, "on_each_pair's_order": {"agree": 0, "disagree": 0, "too_close_to_tell": 1}}, "r²SCAN+rVV10 against rev-vdW-DF2": {"on_each_member's_sign": {"agree": 2, "disagree": 0}, "on_each_pair's_order": {"agree": 1, "disagree": 0}, "mean_difference": 0.1, "mean_absolute_difference_as_percent_of_the_mean_size": 15.9, "mean_absolute_difference_in_changes_between_members_as_percent_of_their_mean_size": 333.3}, "optB88-vdW against rev-vdW-DF2": {"on_each_member's_sign": {"agree": 2, "disagree": 0}, "on_each_pair's_order": {"agree": 0, "disagree": 0, "too_close_to_tell": 1}, "mean_difference": -0.025, "mean_absolute_difference_as_percent_of_the_mean_size": 4.0, "mean_absolute_difference_in_changes_between_members_as_percent_of_their_mean_size": 16.7}, "RPBE against rev-vdW-DF2": {"on_each_member's_sign": {"agree": 2, "disagree": 0}, "on_each_pair's_order": {"agree": 0, "disagree": 0, "too_close_to_tell": 1}, "mean_difference": -0.235, "mean_absolute_difference_as_percent_of_the_mean_size": 37.3, "mean_absolute_difference_in_changes_between_members_as_percent_of_their_mean_size": 16.7}}}, {"quantity": "the barrier, as the rise from the reactants to the highest of them, the top and the products, in eV", "methods_and_checks": ["Plane-wave PAW DFT. rev-vdW-DF2 made the structures and vibrations, from starts that learned potentials proposed, and r²SCAN+rVV10, optB88-vdW and RPBE are single points on those structures. optB88-vdW is close kin to rev-vdW-DF2, so their agreement shows little, and RPBE has no dispersion, so it binds large fragments too weakly. A star marks what is adsorbed. Each fragment is alone in its cell on a clean face, where a film that grows is crowded and rough. Energies are electronic, with no zero-point energy unless they say so. Against 15 barriers of small molecules on Ru, Rh, Ir and NiAl, derived from measurements (three are those of functionals that match molecular beams, one of them RPBE), the mean absolute error was 0.41 eV (46% of the mean size) in rev-vdW-DF2, 0.50 (55%) in r²SCAN+rVV10, 0.35 (39%) in optB88-vdW and 0.16 (18%) in RPBE. On average rev-vdW-DF2 put the 7 from the gas 0.56 eV (77%) too low, the 5 splittings on the surface 0.29 eV (31%) too low and the 3 recombinations 0.28 eV (22%) too high. In rev-vdW-DF2, 29 differences between them of over 0.2 eV (0.87 on average) were 58% off, and 86% had the right sign. So rev-vdW-DF2 missed our pass mark (0.2 eV and 25%, with differences under 50% off and 85% right in sign). RPBE met it. Trends between faces are barely tested. No measured case had a halogen, a precursor or a large ligand, or was on Mo or a silicide. In all 26 whole reactions that were checked against tabulated enthalpies (of metal halides, carbonyls and RuO₄), all four methods put the way from the gaseous precursor to the film too far uphill, by a mean 1.6 to 1.9 eV a molecule (47% to 57% of the mean size). Their spread doesn't show this error, and how it's shared among the steps is unknown."], "members": [{"member": "Al₃Ti(110)", "note": "TiF3* has a moment in r²SCAN+rVV10 that differs from rev-vdW-DF2's by over 2 μB, so that energy may include the slab's own magnetism.", "rev-vdW-DF2": 0.98, "r²SCAN+rVV10": 0.96, "optB88-vdW": 0.99, "RPBE": 0.86}, {"member": "γ-TiAl(110)", "note": "TiF3* has a moment, but r²SCAN+rVV10 would make the whole slab a magnet. So that method ran without spin, and its energy includes rev-vdW-DF2's change with spin, of -0.01 eV. TiF3* has a moment in RPBE that differs from rev-vdW-DF2's by over 2 μB, so that energy may include the slab's own magnetism.", "rev-vdW-DF2": 0.99, "r²SCAN+rVV10": 1.16, "optB88-vdW": 1.02, "RPBE": 0.97}], "agreement": {"margin": 0.05, "all methods but RPBE": {"on_each_member's_sign": {"agree": 2, "disagree": 0}, "on_each_pair's_order": {"agree": 0, "disagree": 0, "too_close_to_tell": 1}}, "all methods": {"on_each_member's_sign": {"agree": 2, "disagree": 0}, "on_each_pair's_order": {"agree": 0, "disagree": 0, "too_close_to_tell": 1}}, "r²SCAN+rVV10 against rev-vdW-DF2": {"on_each_member's_sign": {"agree": 2, "disagree": 0}, "on_each_pair's_order": {"agree": 0, "disagree": 0, "too_close_to_tell": 1}, "mean_difference": 0.075, "mean_absolute_difference_as_percent_of_the_mean_size": 9.6, "mean_absolute_difference_in_changes_between_members_as_percent_of_their_mean_size": null}, "optB88-vdW against rev-vdW-DF2": {"on_each_member's_sign": {"agree": 2, "disagree": 0}, "on_each_pair's_order": {"agree": 0, "disagree": 0, "too_close_to_tell": 1}, "mean_difference": 0.02, "mean_absolute_difference_as_percent_of_the_mean_size": 2.0, "mean_absolute_difference_in_changes_between_members_as_percent_of_their_mean_size": null}, "RPBE against rev-vdW-DF2": {"on_each_member's_sign": {"agree": 2, "disagree": 0}, "on_each_pair's_order": {"agree": 0, "disagree": 0, "too_close_to_tell": 1}, "mean_difference": -0.07, "mean_absolute_difference_as_percent_of_the_mean_size": 7.1, "mean_absolute_difference_in_changes_between_members_as_percent_of_their_mean_size": null}}}]}